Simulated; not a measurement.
{"step": "MoCp(CO)2(NO)* → MoCp(CO)2* + NO*", "abbreviations": {"Cp": "cyclopentadienyl, C5H5"}, "face": "Mo(110)", "about": "Part of a network of reactions for the thermal atomic layer deposition of Mo on itself. The slab was cut from the crystal at rev-vdW-DF2's lattice (a = 3.149 Å), and is 6.7 Å thick, with its lowest 50% of atoms held. In rev-vdW-DF2's tests of this slab with Cl, CO and an adatom, a finer k-mesh than the energies' moved an energy of adsorption by up to 0.03 eV (1.5%), a wider cell (where the site was the same) by 0.02 eV (0.8%), and more held layers by 0.02 eV (0.9%), where the percentages are of those energies' mean size. ", "method": "Plane-wave PAW DFT in our DFT code. rev-vdW-DF2 made the structures and vibrations, from starts that learned potentials proposed, and r²SCAN+rVV10, optB88-vdW and RPBE are single points on those structures. optB88-vdW is close kin to rev-vdW-DF2, so their agreement shows little, and RPBE has no dispersion, so it binds large fragments too weakly. A star marks what is adsorbed. Each fragment is alone in its cell on a clean face, where a film that grows is crowded and rough. Energies are electronic, with no zero-point energy unless they say so. The slab is Mo100, with its lowest 50 atoms held, in a cell of 1.75 nm² by 25 Å, with a dipole correction. Its k-mesh is 2×2 shifted for structures and 3×3 for energies, which are extrapolated from a Gaussian smearing of 0.2 eV. Each energy had a search for lower electronic states. rev-vdW-DF2's also tested for a magnet, and the other methods have spin only where it found one. Wavenumbers are with the slab held still, so by the reduced mass the stretch of a bond to one of its atoms is too low, by up to about half where that atom is much the lighter. Reactants and products are each at their lowest found, and apart, from runs that aren't among those timed here. For a metal complex that any cycle doses, a whole silane, H2, O2, O3 and N2O, that is only among the forms in which it lands from the gas. Free molecules and solids were relaxed in rev-vdW-DF2 too, in cells and meshes of their own, and each method has one cutoff for them and the slab. Atoms count as bonded within 1.22 times the sum of their covalent radii plus 0.1 Å, and hollows of different stacking aren't told apart.", "search": "The learned potential PET-MAD began 36 scans and 80 guesses with the bonds half made, and refined the lowest, which it also tried at 24 other places. Another learned potential climbed from 32 copies of the lowest tops. DFT tried 3 of the lowest paths, and a lower one may exist. Moves between sites and conformers are taken to be faster than the step. One calculator jumped between all these structures, which is the likely cause of any warning on its trajectory's energy.", "known_errors": ["Against 15 barriers of small molecules on Ru, Rh, Ir and NiAl, derived from measurements (three are those of functionals that match molecular beams, one of them RPBE), the mean absolute error was 0.41 eV (46% of the mean size) in rev-vdW-DF2, 0.50 (55%) in r²SCAN+rVV10, 0.35 (39%) in optB88-vdW and 0.16 (18%) in RPBE. On average rev-vdW-DF2 put the 7 from the gas 0.56 eV (77%) too low, the 5 splittings on the surface 0.29 eV (31%) too low and the 3 recombinations 0.28 eV (22%) too high. In rev-vdW-DF2, 29 differences between them of over 0.2 eV (0.87 on average) were 58% off, and 86% had the right sign. So rev-vdW-DF2 missed our pass mark (0.2 eV and 25%, with differences under 50% off and 85% right in sign). RPBE met it. Trends between faces are barely tested. No measured case had a halogen, a precursor or a large ligand, or was on Mo or a silicide.", "In all 26 whole reactions that were checked against tabulated enthalpies (of metal halides, carbonyls and RuO₄), all four methods put the way from the gaseous precursor to the film too far uphill, by a mean 1.6 to 1.9 eV a molecule (47% to 57% of the mean size). Their spread doesn't show this error, and how it's shared among the steps is unknown.", "A random 162 steps were searched again on PET-MAD alone, about three times as hard and from another seed. In rev-vdW-DF2 its top was over 0.1 eV lower (about 14% of a typical barrier) in 24, and that much higher in 11. Only 10 of the lower ones were converged saddles that lead to the products, and those were at most 0.5 eV lower.", "As a test of the program alone, VASP made r²SCAN+rVV10 single points on the same structures for 1099 steps of smaller fragments without spin. Its barriers differed from our DFT code's by a mean 0.004 eV (0.6% of their mean size), and by at most 0.03."], "outcome": "The top is a saddle that was converged on DFT's forces, with a negative curvature along its mode. DFT relaxations from its two sides gave the structures before and after it. Those could stop at 0.05 eV/Å, so either may be a shelf and no true minimum.", "top_above_the_reactants_eV": {"rev-vdW-DF2": 0.52, "r²SCAN+rVV10": 0.51, "optB88-vdW": 0.53, "RPBE": 0.55, "range": "0.04 eV, 8% of their mean size (0.02 eV without RPBE)"}, "top_above_the_free_molecule_eV": {"rev-vdW-DF2": -5.62, "r²SCAN+rVV10": -6.26, "optB88-vdW": -5.43, "RPBE": -2.95, "range": "3.31 eV, 65% of their mean size (0.83 eV without RPBE)", "signs": "agree"}, "reaction_energy_eV": {"rev-vdW-DF2": -0.37, "r²SCAN+rVV10": -0.49, "optB88-vdW": -0.37, "RPBE": -0.38, "range": "0.12 eV, 30% of their mean size (0.12 eV without RPBE)", "signs": "agree"}, "rates": {"about": "By transition-state theory, at kT/h over the highest in free energy of the top and the two sides, with no tunnelling, diffusion or count of equivalent paths. Where two fragments meet, a constant is per site, and is to be multiplied by both coverages. The adsorbate's atoms vibrate harmonically on a rigid slab, with imaginary modes and those under 50 cm⁻¹ raised to that, which understates the entropy of what is loosely bound.", "°C": [200, 300, 400], "forward": {"rev-vdW-DF2_zero_point_change_to_the_top_eV": -0.02, "rev-vdW-DF2_prefactor_over_the_top_at_300_°C_per_s": "4.3e+12", "log10_rate_constant_per_s": {"rev-vdW-DF2": [7.3, 8.3, 9.0], "r²SCAN+rVV10": [7.4, 8.4, 9.0], "optB88-vdW": [7.2, 8.2, 8.9], "RPBE": [7.0, 8.0, 8.7], "range": [0.4, 0.4, 0.3], "range_without_RPBE": [0.2, 0.2, 0.1]}}, "backward": {"rev-vdW-DF2_zero_point_change_to_the_top_eV": 0.04, "rev-vdW-DF2_prefactor_over_the_top_at_300_°C_per_s": "1.4e+12", "log10_rate_constant_per_s": {"rev-vdW-DF2": [2.4, 4.1, 5.2], "r²SCAN+rVV10": [1.2, 3.1, 4.4], "optB88-vdW": [2.1, 3.9, 5.1], "RPBE": [1.9, 3.6, 4.9], "range": [1.2, 1.0, 0.8], "range_without_RPBE": [1.2, 1.0, 0.8]}}, "from_the_gas": {"about": "Of an ideal gas that is trapped at every collision, and then either leaves or takes this step, on 15 sites a nm².", "collisions_per_site_and_s_at_10_Pa": [5100.0, 4700.0, 4300.0], "log10_chance_per_collision": {"rev-vdW-DF2": [0.0, 0.0, 0.0], "r²SCAN+rVV10": [0.0, 0.0, 0.0], "optB88-vdW": [0.0, 0.0, 0.0], "RPBE": [0.0, 0.0, 0.0], "range": [0.0, 0.0, 0.0], "range_without_RPBE": [0.0, 0.0, 0.0]}}}, "in_rev-vdW-DF2": {"apart": {"MoCp(CO)2(NO)*": "Mo to 3 Mo; C to 3 Mo (×2); O to 2 Mo (×2); O to 1 Mo; N to 3 Mo", "MoCp(CO)2*": "Mo to 4 Mo; C to 3 Mo (×2); O to 2 Mo (×2)", "NO*": "N to 3 Mo; O to 2 Mo"}, "along_the_path": {"before": {"eV_against_the_top_on_the_structures_mesh": -0.2, "parting_Mo1–O17_Å": 2.28, "bonded": "Mo to 3 Mo; C to 3 Mo (×2); O to 2 Mo (×2); N to 3 Mo; O to 1 Mo"}, "top": {"eV_against_the_top_on_the_structures_mesh": 0.0, "parting_Mo1–O17_Å": 2.92, "bonded": "Mo to 3 Mo; C to 3 Mo (×2); O to 2 Mo (×2); N to 3 Mo; O to 1 Mo"}, "after": {"eV_against_the_top_on_the_structures_mesh": -0.45, "parting_Mo1–O17_Å": 3.87, "bonded": "Mo to 3 Mo; C to 3 Mo (×2); O to 2 Mo (×3); N to 3 Mo"}}, "at_the_top": {"bonds_to_the_slab_Å": {"Mo1–Mo(s)": [2.76, 2.76, 2.83], "C12–Mo(s)": [2.18, 2.26, 2.32], "O13–Mo(s)": [2.15, 2.34], "C14–Mo(s)": [2.17, 2.22, 2.28], "O15–Mo(s)": [2.15, 2.3], "N16–Mo(s)": [2.0, 2.04, 2.19], "O17–Mo(s)": [2.05]}, "own_bonds_Å": {"Mo1–C2": 2.36, "Mo1–C4": 2.36, "C2–C4": 1.42, "Mo1–C6": 2.35, "C4–C6": 1.43, "Mo1–C8": 2.37, "C6–C8": 1.43, "Mo1–C10": 2.36, "C2–C10": 1.43, "C8–C10": 1.42, "Mo1–C12": 2.01, "C12–O13": 1.35, "Mo1–C14": 2.06, "C14–O15": 1.36, "N16–O17": 1.41}, "bader_charge_e": -3.0, "bader_charges_e": {"Mo1": 1.14, "C2": -0.13, "C4": -0.1, "C6": -0.12, "C8": -0.1, "C10": -0.13, "C12": -0.22, "O13": -1.08, "C14": -0.25, "O15": -1.08, "N16": -0.72, "O17": -0.64}, "work_function_eV": {"clean": 4.84, "with_it": 4.37}, "d_band_centre_of_the_bonded_atoms_when_clean_eV": -0.2, "largest_move_of_a_slab_atom_Å": 0.22, "wavenumbers_cm-1": "98i 49 61 75 136 141 155 208 238 268 301 307 320 326 351 355 360 405 440 445 469 505 512 567 585 587 794 818 821 821 827 872 900 911 993 1005 1045 1048 1058 1081 1111 1246 1341 1351 1412 1421 3138 3140 3152 3153 3163", "structure_Å": "Mo1 0.00 0.00 2.23; C2 1.15 0.02 4.29; H3 2.23 -0.11 4.30; C4 0.45 1.24 4.19; H5 0.89 2.23 4.10; C6 -0.95 0.95 4.15; H7 -1.75 1.68 4.05; C8 -1.11 -0.46 4.27; H9 -2.05 -0.99 4.26; C10 0.19 -1.04 4.34; H11 0.41 -2.10 4.39; C12 -0.11 1.85 1.45; O13 -0.54 3.09 1.78; C14 -1.82 -0.54 1.44; O15 -3.14 -0.51 1.77; N16 0.83 -2.80 1.33; O17 1.85 -2.25 2.13; Mo(s) -1.31 0.90 -0.11; Mo(s) -0.48 -1.77 0.17; Mo(s) 1.50 0.87 0.08; Mo(s) 0.61 3.43 0.00; Mo(s) -2.15 3.47 0.13; Mo(s) -3.12 -1.77 0.03; Mo(s) -4.04 0.82 0.13; Mo(s) 0.60 -4.35 0.08; Mo(s) 2.36 -1.70 0.22"}}, "notes": ["Whatever has over nine atoms other than H is in a wider cell than the rest. Each energy is taken against its own cell's clean slab."], "doubts": ["Some of these results are doubtful; see the notes after them."], "notes_on_the_results": {"doubts": ["On PET-MAD the molecule broke as it landed in 39 of 112 tries, so it probably also has a faster way to split than this one."]}, "run_times": ["a search for a fragment's poses with the learned potential PET-MAD (117 atoms): 1,291 s on 16 vCPUs (AMD EPYC).", "a search for a step's saddles with the learned potential PET-MAD (117 atoms): 5,259 s on 16 vCPUs (AMD EPYC).", "rev-vdW-DF2 search for a saddle and its ends in our DFT code, with the learned potential PET-MAD choosing the steps, 2 runs (117 atoms): 1,199 to 1,811 s each on 16 vCPUs (AMD EPYC).", "rev-vdW-DF2 relaxation of a slab in our DFT code (100 atoms): 112 s on 16 vCPUs (AMD EPYC).", "rev-vdW-DF2 single point on a slab in our DFT code, with a search for lower electronic states, 3 runs (100 to 117 atoms): 64 to 843 s each on 16 vCPUs (AMD EPYC).", "r²SCAN+rVV10 single point on a slab in our DFT code, with a search for lower electronic states, 2 runs (100 to 117 atoms): 253 to 400 s each on 16 vCPUs (AMD EPYC).", "optB88-vdW single point on a slab in our DFT code, with a search for lower electronic states, 2 runs (100 to 117 atoms): 78 to 148 s each on 16 vCPUs (AMD EPYC).", "RPBE single point on a slab in our DFT code, with a search for lower electronic states, 2 runs (100 to 117 atoms): 63 to 127 s each on 16 vCPUs (AMD EPYC).", "searches for saddles and their ends with a learned potential, and not DFT (117 atoms): 17 s on one shared H100.", "rev-vdW-DF2 force constants of an adsorbate by finite differences in our DFT code, 3 runs (117 atoms): 1,277 to 1,658 s each on 16 vCPUs (AMD EPYC)."]}